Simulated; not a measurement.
{"material": "amorphous SiO₂/largely crystalline HfO₂ with an oxide layer of 75% Al and 25% Zr", "family": "dipole layers between amorphous silica and largely crystalline hafnia", "design": {"dopant": "Al", "codopant": "Zr", "share": 25}, "added_cations_1e14_per_cm2": {"Al": 5.44, "Zr": 1.81}, "method": "Learned potentials made this structure. NEP89 quenched the two films, and PET-MAD relaxed them, and then, with every mass set to 25 u, melted the middle of the stack at 5000 K, held it at 3200 K for 4.5 ps, cooled it to 1400 K in 9 ps and then to 100 K, and relaxed it. r²SCAN at 500 eV (PAW, Γ point, dipole correction) then relaxed it for up to 12 steps, towards 0.12 eV/Å. Atoms tagged 0 stayed where the potentials put them, and those tagged 2 moved as one body. The undoped stacks' and crystalline oxides' values were calculated beforehand in the DFT code, with the same PAW files. A threshold shift is the vacuum step of a blank, which is the same stack with a layer of HfO₂, less this stack's.", "check_against_measurements": "This method missed its check: for six elements, differences between mean shifts were 0.32 V off, where 0.25 was allowed and predicting no change gives 0.44. That supports a large change's direction, and not its size. The other quantities are unchecked. Measured with Al alone, in other stacks: +40 mV for each 10¹⁴/cm² (Suarez-Segovia et al., IEEE Electron Device Letters), and +0.12 V for 0.56 nm of its oxide (Zheng et al., IEEE Transactions on Electron Devices, 2022). No measured shift was compared for Zr.", "limits": "There is no silicon channel, gate metal or fixed charge, and the layer was put at the interface by hand. The potentials have no explicit long-range electrostatics. PET-MAD's energies favour large dipoles more than r²SCAN's do, so it probably exaggerates differences between layers. The slab's free faces can set its gap. The melt's height is fixed by an assumed volume for each oxide, which the added thickness mostly repeats.", "note": "This is one small glass. Its step scatters from glass to glass by 0.6 to 1.2 V, depending on the layer, so only the mean of many is a prediction. A state's shares are as the DFT code divides it among the atoms, and another division would give other shares.", "zero_of_the_shifts": "The blank only adds HfO₂ to HfO₂, which should shift nothing, yet its vacuum step lies 0.26 ± 0.05 V from that of the stack with no layer, for an unknown cause. So the zero of these shifts is unsure by about that much, and those from the blank were mostly more negative than the measured ones.", "threshold_shift_of_all_cells_V": {"mean": 0.137, "standard_error": 0.077, "cells": 126, "mean_from_the_stack_with_no_layer": 0.397}, "r2SCAN": {"vacuum_step_hafnia_less_silica_eV": -2.204, "slab_gap_eV": 4.061, "highest_filled_state_shares": {"O": 0.96, "Si": 0.03, "Hf": 0.01, "Al": 0.0, "Zr": 0.0}, "lowest_empty_state_shares": {"O": 0.27, "Si": 0.0, "Hf": 0.09, "Al": 0.0, "Zr": 0.63}, "threshold_shift_V": 0.205, "largest_force_left_eV_per_angstrom": 0.104, "dopants": {"Al": {"effective_coordination_number": 4.16, "oxygen_bond_angstrom": 1.801, "share_of_its_oxygens_on_Si": 0.4, "share_of_its_oxygens_on_Hf": 0.6}, "Zr": {"effective_coordination_number": 5.82, "oxygen_bond_angstrom": 2.153, "share_of_its_oxygens_on_Si": 0.0, "share_of_its_oxygens_on_Hf": 0.92}}, "Si_O_Si_bridges": 43, "oxygens_on_one_Si": 10, "O_O_bonds": 0}, "HSE06_on_that_structure": {"vacuum_step_hafnia_less_silica_eV": -2.312, "slab_gap_eV": 5.266}, "structure_from_the_learned_potentials": {"cell_angstrom": [10.5, 10.5, 29.0], "elements": "O O O O Si O O Si O O O Si O O Si O O Si O O O O O O O O O O Si O Si O Si O O Si O Si O O O O Si O Si O O Si O O Si Si Si O O Si O O O O O Si Si O Si Si O Si Si Si O O O O O O O O O O O Hf Hf O Hf Hf O O O O O O O O O O O O O Hf O Hf O Hf O O O Hf O O O O Hf O O O O O Hf O Hf O Hf Hf Hf Hf Hf Hf Hf Hf O O O Hf Hf O O Hf O O O Hf O Hf O O O Al O O Al O O Al Zr O Al O O O Al Zr O Al O", "tags": "101111010100111100110011010010011000100010010101010101110000000101001001112111112221212111222121222222121211122211112212112111112122122222221112111111111111111111111", "positions_angstrom": [[0.938, 1.795, 10.145], [8.316, 8.392, 5.622], [3.661, 2.694, 10.913], [1.536, 5.12, 14.204], [10.343, 2.677, 10.958], [9.252, 5.342, 12.934], [6.318, 6.711, 5.443], [5.066, 2.037, 11.537], [1.421, 1.264, 5.697], [9.223, 1.725, 11.702], [6.534, 1.057, 6.122], [5.37, 5.598, 6.135], [3.788, 9.877, 10.288], [4.272, 5.167, 9.832], [7.569, 8.914, 11.353], [0.622, 3.445, 12.109], [9.181, 1.003, 5.763], [1.27, 0.757, 8.994], [8.098, 9.989, 12.492], [6.161, 9.176, 10.594], [0.269, 9.429, 5.898], [5.67, 9.144, 5.93], [7.701, 7.426, 11.991], [3.174, 7.506, 9.2], [2.613, 5.385, 7.738], [5.731, 3.561, 11.65], [7.86, 4.992, 8.299], [8.038, 2.604, 7.48], [4.268, 4.219, 11.148], [3.978, 0.631, 5.898], [2.709, 4.539, 6.354], [9.242, 6.104, 10.324], [2.621, 8.786, 10.073], [3.137, 3.019, 6.651], [5.168, 0.045, 8.195], [8.206, 8.943, 8.522], [1.386, 9.683, 9.502], [0.126, 0.5, 6.281], [1.202, 4.577, 5.762], [2.591, 0.856, 8.067], [7.678, 2.746, 15.107], [9.595, 8.329, 7.944], [6.825, 8.054, 6.205], [3.584, 4.876, 12.431], [2.78, 1.459, 6.566], [5.802, 1.198, 10.375], [8.992, 4.563, 5.96], [9.09, 6.54, 11.896], [10.44, 6.802, 5.969], [4.909, 1.114, 12.835], [10.389, 5.257, 6.442], [0.88, 8.71, 12.489], [3.793, 6.082, 8.579], [10.268, 7.593, 12.326], [9.482, 3.564, 9.929], [9.405, 0.441, 12.622], [3.939, 5.173, 5.466], [8.042, 10.459, 7.957], [7.034, 8.044, 7.834], [0.086, 0.824, 7.893], [4.993, 6.322, 7.536], [9.786, 8.22, 6.328], [7.77, 4.099, 6.95], [8.567, 9.01, 10.084], [9.235, 4.966, 9.169], [5.253, 10.3, 9.804], [6.305, 4.276, 6.291], [5.329, 0.082, 6.572], [6.332, 2.256, 15.848], [7.97, 1.132, 6.845], [10.423, 5.112, 8.077], [2.149, 8.333, 11.58], [1.76, 3.573, 19.773], [7.082, 7.358, 19.321], [5.711, 7.152, 23.502], [10.139, 7.088, 19.755], [6.526, 0.646, 16.006], [9.72, 0.202, 19.743], [4.905, 0.186, 19.963], [4.618, 5.401, 17.814], [8.474, 1.9, 21.74], [1.754, 8.897, 23.129], [4.34, 0.149, 22.029], [6.364, 2.976, 17.327], [9.587, 3.651, 22.029], [5.952, 5.514, 19.374], [5.752, 5.395, 21.546], [9.68, 3.455, 19.867], [4.668, 5.62, 14.917], [4.126, 10.313, 15.664], [8.153, 7.147, 23.555], [2.901, 0.148, 23.553], [3.225, 5.399, 21.741], [1.312, 10.406, 16.203], [0.46, 7.15, 23.501], [1.725, 2.064, 17.743], [5.711, 3.648, 23.504], [0.503, 8.897, 21.544], [2.901, 3.648, 23.557], [1.753, 5.398, 23.129], [8.152, 0.148, 23.553], [7.006, 8.897, 23.13], [1.822, 5.464, 18.096], [1.754, 1.896, 23.129], [1.746, 8.625, 17.984], [0.502, 5.399, 21.543], [7.562, 1.467, 19.024], [0.986, 8.323, 16.158], [4.614, 7.139, 19.938], [3.224, 1.9, 21.74], [8.476, 8.898, 21.74], [8.473, 5.399, 21.739], [3.45, 4.24, 14.309], [10.294, 3.558, 15.061], [4.499, 3.743, 19.822], [6.203, 7.89, 16.313], [8.152, 3.65, 23.556], [5.752, 1.89, 21.547], [3.111, 3.65, 18.204], [0.501, 1.889, 21.545], [0.654, 1.871, 19.406], [7.548, 5.504, 17.802], [7.004, 1.896, 23.131], [5.597, 8.843, 19.454], [2.825, 0.192, 17.605], [0.404, 5.153, 19.403], [0.392, 8.993, 19.369], [8.223, 3.452, 18.199], [4.339, 3.65, 22.033], [5.701, 2.037, 19.38], [2.901, 7.148, 23.554], [5.752, 8.896, 21.546], [4.409, 9.141, 17.803], [9.59, 0.149, 22.028], [7.004, 5.398, 23.131], [3.224, 8.898, 21.74], [0.461, 3.65, 23.499], [4.339, 7.15, 22.03], [5.712, 0.149, 23.502], [0.46, 0.149, 23.501], [4.139, 1.768, 18.032], [4.405, 6.76, 16.416], [10.0, 4.451, 17.656], [9.59, 7.149, 22.028], [7.039, 9.553, 18.017], [9.888, 0.872, 14.218], [9.504, 9.098, 17.764], [0.099, 4.365, 13.454], [1.79, 0.142, 19.444], [7.001, 3.823, 19.737], [5.664, 9.717, 16.561], [9.26, 1.637, 17.192], [2.687, 4.042, 16.221], [8.509, 0.207, 18.206], [7.99, 7.488, 17.517], [1.21, 9.049, 14.092], [1.198, 0.386, 14.5], [4.894, 2.601, 15.064], [2.47, 7.065, 15.948], [2.444, 1.523, 14.163], [9.276, 2.167, 15.438], [0.876, 5.082, 16.208], [10.091, 6.897, 16.322], [4.126, 1.073, 14.395], [0.27, 10.192, 12.148]]}, "structure_after_r2SCAN": {"cell_angstrom": [10.5, 10.5, 29.0], "elements": "O O O O Si O O Si O O O Si O O Si O O Si O O O O O O O O O O Si O Si O Si O O Si O Si O O O O Si O Si O O Si O O Si Si Si O O Si O O O O O Si Si O Si Si O Si Si Si O O O O O O O O O O O Hf Hf O Hf Hf O O O O O O O O O O O O O Hf O Hf O Hf O O O Hf O O O O Hf O O O O O Hf O Hf O Hf Hf Hf Hf Hf Hf Hf Hf O O O Hf Hf O O Hf O O O Hf O Hf O O O Al O O Al O O Al Zr O Al O O O Al Zr O Al O", "tags": "101111010100111100110011010010011000100010010101010101110000000101001001112111112221212111222121222222121211122211112212112111112122122222221112111111111111111111111", "positions_angstrom": [[0.878, 1.75, 10.166], [8.316, 8.392, 5.622], [3.591, 2.618, 10.662], [1.167, 5.238, 14.019], [10.204, 2.589, 10.901], [8.971, 5.298, 12.826], [6.318, 6.711, 5.443], [4.913, 1.976, 11.458], [1.421, 1.264, 5.697], [8.977, 1.659, 11.487], [6.534, 1.057, 6.122], [5.37, 5.598, 6.135], [3.705, 9.885, 10.279], [4.298, 5.149, 9.797], [7.411, 8.868, 11.297], [0.39, 3.298, 12.14], [9.181, 1.003, 5.763], [1.27, 0.757, 8.994], [7.834, 9.966, 12.456], [6.028, 9.059, 10.502], [0.269, 9.429, 5.898], [5.67, 9.144, 5.93], [7.549, 7.387, 11.923], [3.151, 7.488, 9.233], [2.613, 5.385, 7.738], [5.531, 3.498, 11.694], [7.86, 4.992, 8.299], [8.038, 2.604, 7.48], [4.124, 4.139, 11.045], [3.978, 0.631, 5.898], [2.709, 4.539, 6.354], [9.23, 6.133, 10.288], [2.553, 8.774, 10.065], [3.137, 3.019, 6.651], [5.168, 0.045, 8.195], [8.206, 8.943, 8.522], [1.344, 9.668, 9.453], [0.126, 0.5, 6.281], [1.202, 4.577, 5.762], [2.591, 0.856, 8.067], [7.346, 2.827, 14.889], [9.595, 8.329, 7.944], [6.825, 8.054, 6.205], [3.247, 4.742, 12.234], [2.78, 1.459, 6.566], [5.785, 1.111, 10.417], [8.992, 4.563, 5.96], [8.946, 6.536, 11.84], [10.44, 6.802, 5.969], [4.61, 1.053, 12.729], [10.389, 5.257, 6.442], [0.677, 8.745, 12.412], [3.793, 6.082, 8.579], [10.113, 7.566, 12.355], [9.45, 3.555, 9.882], [9.131, 0.435, 12.487], [3.939, 5.173, 5.466], [8.042, 10.459, 7.957], [7.034, 8.044, 7.834], [0.086, 0.824, 7.893], [4.993, 6.322, 7.536], [9.786, 8.22, 6.328], [7.77, 4.099, 6.95], [8.485, 9.01, 10.099], [9.235, 4.966, 9.169], [5.181, 10.26, 9.783], [6.305, 4.276, 6.291], [5.329, 0.082, 6.572], [5.959, 2.412, 15.605], [7.97, 1.132, 6.845], [10.423, 5.112, 8.077], [1.989, 8.369, 11.562], [1.216, 3.761, 19.562], [6.575, 7.547, 19.101], [5.178, 7.363, 23.27], [9.603, 7.297, 19.523], [6.098, 0.806, 15.824], [9.176, 0.385, 19.539], [4.364, 0.384, 19.721], [4.156, 5.626, 17.588], [7.94, 2.111, 21.508], [1.22, 9.108, 22.897], [3.806, 0.36, 21.797], [5.936, 3.197, 17.038], [9.054, 3.861, 21.797], [5.458, 5.734, 19.15], [5.218, 5.606, 21.314], [9.145, 3.679, 19.641], [4.177, 5.826, 14.71], [3.687, 10.466, 15.486], [7.619, 7.357, 23.323], [2.368, 0.359, 23.321], [2.691, 5.61, 21.509], [0.89, 10.61, 16.056], [-0.073, 7.361, 23.269], [1.261, 2.262, 17.547], [5.178, 3.859, 23.272], [-0.03, 9.107, 21.312], [2.368, 3.859, 23.324], [1.219, 5.609, 22.896], [7.619, 0.358, 23.321], [6.472, 9.108, 22.898], [1.355, 5.667, 17.917], [1.22, 2.107, 22.897], [1.27, 8.796, 17.829], [-0.032, 5.61, 21.31], [7.042, 1.663, 18.77], [0.511, 8.518, 16.008], [4.098, 7.35, 19.714], [2.691, 2.11, 21.508], [7.942, 9.108, 21.508], [7.939, 5.61, 21.507], [3.057, 4.344, 14.153], [9.971, 3.634, 14.961], [3.988, 3.948, 19.604], [5.748, 8.076, 16.103], [7.619, 3.861, 23.324], [5.218, 2.101, 21.315], [2.602, 3.846, 18.025], [-0.032, 2.1, 21.313], [0.095, 2.085, 19.14], [7.084, 5.711, 17.589], [6.471, 2.107, 22.899], [5.103, 9.036, 19.238], [2.368, 0.398, 17.461], [-0.103, 5.365, 19.175], [-0.12, 9.196, 19.156], [7.728, 3.692, 17.964], [3.805, 3.86, 21.801], [5.207, 2.241, 19.161], [2.368, 7.359, 23.322], [5.219, 9.107, 21.314], [3.937, 9.29, 17.589], [9.056, 0.36, 21.795], [6.471, 5.609, 22.899], [2.691, 9.109, 21.507], [-0.072, 3.861, 23.266], [3.806, 7.361, 21.798], [5.178, 0.36, 23.27], [-0.073, 0.359, 23.269], [3.684, 1.98, 17.794], [3.919, 6.973, 16.196], [9.54, 4.663, 17.431], [9.056, 7.36, 21.795], [6.574, 9.725, 17.827], [9.572, 0.952, 14.058], [9.039, 9.315, 17.518], [-0.199, 4.337, 13.344], [1.243, 0.365, 19.233], [6.482, 4.024, 19.492], [5.206, 9.889, 16.36], [8.869, 1.814, 17.061], [2.26, 4.216, 16.055], [8.02, 0.401, 18.003], [7.516, 7.684, 17.289], [0.962, 9.201, 13.99], [0.888, 0.539, 14.349], [4.532, 2.755, 14.808], [1.941, 7.196, 15.793], [2.098, 1.702, 13.993], [8.934, 2.264, 15.289], [0.461, 5.299, 16.01], [9.62, 7.092, 16.128], [3.758, 1.197, 14.22], [-0.018, 10.168, 12.002]]}, "run_times": ["melt and quench of 2 cells with the learned potential PET-MAD, 64 runs (165 atoms): 2,112 to 6,407 s each on 4 vCPUs (AMD EPYC, Intel Xeon).", "r²SCAN relaxation, 128 runs (165 atoms): 99 to 1,020 s each on 16 vCPUs (AMD EPYC, Intel Xeon).", "HSE06 single point, 3 runs (165 atoms): 383 to 416 s each on 16 vCPUs (AMD EPYC)."]}